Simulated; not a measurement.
{"formula": "KSrYCl6", "space_group": "P-31c", "property": "Bader charges", "method": {"name": "r²SCAN+rVV10, with Bader's analysis of the density", "program": "our DFT code", "known_error": "In our tests on over 100 crystals, our DFT code's and VASP's mean charges of an element differed by 0.01 e in the median, and by about 0.3 e at most, in perchlorates, where our DFT code's match a calculation with all the electrons."}, "notes": ["A Bader charge is not an oxidation state: in a salt it's usually smaller, and in an alloy it also counts how the atoms share the space.", "Our own script averages the atoms' charges, and gives any maximum of the density on a bond between two like atoms of a non-metal or metalloid to those atoms.", "The remaining notes are on the crystal's structure and ground state.", "The gap of a halide in r²SCAN+rVV10 is typically 25 to 35% too narrow, by our tests."], "values": {"mean_charges_e": {"K": 0.88, "Sr": 1.63, "Y": 2.19, "Cl": -0.78}, "mean_basin_volumes_Å3": {"K": 21.9, "Sr": 19.0, "Y": 13.9, "Cl": 37.2}}, "structure": {"cell": {"a": 7.269, "c": 12.494}, "sites": [["K", "2b", 0, 0, 0], ["Sr", "2c", "1/3", "2/3", 0.25], ["Y", "2d", "2/3", "1/3", 0.25], ["Cl", "12i", 0.0253, 0.3761, 0.6303]], "relaxed_in": "r²SCAN+rVV10", "starting_structure": "a calculated one from the Alexandria database"}, "ground_state": {"method": "r²SCAN+rVV10", "program": "our DFT code", "energy_above_hull_meV_per_atom": 48, "magnetic_order": "none"}, "notes_on_the_results": {"notes": ["The basins leave out 3% of the cell, where the density is under 0.001 electrons per bohr³."]}, "run_times": {"this_property": ["Our DFT code, r²SCAN+rVV10 single point with Bader charges (18 atoms, 75 k-points): 21 s on 16 vCPUs (Intel Xeon)."]}}